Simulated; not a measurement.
{"formula": "Fe4Al3Ge", "space_group": "P4/mmm", "property": "surface energy and work function", "of": {"face": "(0 0 1)", "termination": "half a plane of Ge, with Fe at 1.37 Å beneath it as cut"}, "method": {"name": "r²SCAN on a slab", "program": "dft", "known_error": "In our r²SCAN tests on four faces of Fe and Ni, work functions were 0.25 to 1.0 eV too low, and Fe's mean surface energy matched measurement; other magnets' are untested."}, "notes": ["The slab was started in the crystal's magnetic order, and no other was tried at the face.", "The surface stress is rough: in our test on one face of a metal, it went from 0.8 to 1.9 N/m with the mesh and the thickness.", "The moments are sizes, for each element's outermost atoms, however deep those lie. Each is within a sphere whose radius is about 0.4 of its atom's shortest bond, so a change in that bond at the face changes the value by that alone.", "The cut leaves half of one plane on each side, and a face that ends in a whole plane can have very different values.", "The cut breaks 47.4 Fe–Ge (2.47 Å), 11.8 Al–Ge (2.86 Å), 11.8 Fe–Fe (2.74 Å) and 11.8 Ge–Ge (2.85 Å) bonds per nm², for the two new faces together.", "The slab is bare and stoichiometric. A learned potential (PET-OMat) chose its cut and starting positions, from which r²SCAN relaxed it. A reconstruction may have been missed, and no other thickness was tried.", "The remaining notes are on the crystal's structure and ground state.", "r²SCAN puts the magnetic metals Cr, Fe and Co too low in energy beside many of their compounds, so one that has been made can seem unstable, most of all where that element is among its competing phases.", "r²SCAN can give a metal moments that are too large, or that the real one lacks, and can choose the wrong order."], "caution": "The crystal's structure or ground state is in some doubt; see the notes after the results.", "structure": {"cell": {"a": 2.907, "c": 11.659}, "sites": [["Fe", "2g", 0, 0, 0.1275], ["Fe", "2g", 0, 0, 0.3824], ["Al", "1c", 0.5, 0.5, 0], ["Al", "2h", 0.5, 0.5, 0.2543], ["Ge", "1d", 0.5, 0.5, 0.5]], "relaxed_in": "r²SCAN", "starting_structure": "a calculated one from the Alexandria database", "slab": {"atoms": 32, "thickness_A": 11.7, "surface_cell": {"a": 5.94, "b": 5.69, "gamma": 90.0}}}, "values": {"surface_energy_J_per_m2": 1.28, "work_function_eV": 5.03, "tensile_surface_stress_averaged_over_directions_N_per_m": 1.9, "outer_atoms_move_out_from_slab_middle_A": {"Ge": -0.01}, "moment_within_spheres_of_topmost_atoms_μB": {"Fe": 2.66}, "their_moment_within_spheres_in_the_crystal_μB": {"Fe": 1.79}}, "ground_state": {"method": "r²SCAN", "program": "dft", "energy_above_hull_meV_per_atom": 127, "magnetic_order": "antiferromagnetic"}, "notes_on_the_results": {"notes": ["The remaining notes are on the crystal's structure and ground state.", "Another structure of this formula, one from our own calculations in space group I4/mmm, lies 21 meV per atom below the crystal.", "In its magnetic order, a distortion strains the crystal by up to 2.2%, which is averaged out in the structure that is given."]}, "run_times": {"this_property": ["The learned potential PET-OMat, first guess at the structure, which DFT may not use (16 atoms): 10 s on 4 vCPUs (Intel Xeon).", "The learned potential PET-OMat, screening and relaxations of candidate slabs, 4 runs: from 34 s (at most 96 atoms, 1 face) to 2.8 min (at most 96 atoms, 12 faces) on 16 vCPUs (AMD EPYC), summing to 6.7 min.", "r²SCAN relaxation in a fixed cell, 2 runs (spin-polarised, cell with vacuum): 47 s (32 atoms, 49 k-points, 5 steps) and 8.7 min (96 atoms, 20 k-points, 17 steps) on 16 vCPUs (AMD EPYC).", "r²SCAN single point, 2 runs (spin-polarised): 66 s (32 atoms, 600 k-points) and 3.1 min (96 atoms, 35 k-points, cell with vacuum) on 16 vCPUs (AMD EPYC).", "r²SCAN single point, 2 runs (spin-polarised): 2.3 min (32 atoms, 100 k-points, cell with vacuum) and 2.4 min (16 atoms, 1,120 k-points) on 4 vCPUs (Intel Xeon 6975P-C).", "r²SCAN relaxation in a fixed cell, 2 runs (32 atoms, 52 k-points, spin-polarised, cell with vacuum): 2.8 min (6 steps) and 3.7 min (7 steps) on 16 vCPUs (AMD EPYC).", "r²SCAN single point, 3 runs (spin-polarised): from 35 s (16 atoms, 1,045 k-points) to 2.0 min (32 atoms, 95 k-points, cell with vacuum) on 16 vCPUs (AMD EPYC), summing to 4.5 min.", "Together these used 8.7 vCPU-hours.", "These runs were for 4 cuts of its faces together."]}}